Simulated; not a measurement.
{"formula": "RbCd(NO2)3", "space_group": "R3", "property": "phonon spectrum", "method": {"name": "harmonic phonons by finite displacements in r²SCAN", "program": "The DFT code for the forces and phonopy 4.13 for the interpolation, with our own scripts for the force constants and sums", "known_error": "In our tests of r²SCAN on insulators without moments, the highest optical frequency at Γ, without any longitudinal shift, was typically 1.3% from the measured one (91 crystals) and the entropy at 298 K 1.2% (62), with nine in ten within about 6 and 4%, but one soft polar mode was 30% too low."}, "notes": ["The force constants are from frozen waves at 4 distinct wavevectors, on a superlattice that is at least 10 Å across.", "The LO–TO splitting is from Born charges and ε∞ found by perturbation theory with r²SCAN.", "The optical frequencies at Γ are without the shift of the longitudinal modes.", "The sums over the modes are given whether or not the crystal survives to each temperature, and leave out anharmonicity and thermal expansion.", "An instability between the calculated wavevectors could be missed, as could a weak one to a uniform strain.", "The Debye temperature is that of a Debye spectrum with the same mean frequency, and can lie far from the usual one, which rests on the sound waves.", "The dispersion's lines are in the reciprocal axes of the conventional cell, and run from Γ up to the wave that doubles the primitive cell. A point with * is interpolated, which is least sure for the lowest branches, and can make a real mode imaginary. At ζ = 0 the longitudinal modes have their shift for that direction.", "Wavevectors q are in the reciprocal axes of the conventional cell.", "The remaining notes are on the crystal's structure and ground state.", "The gap in r²SCAN is typically 20 to 30% too narrow, by our tests."], "caution": "The crystal's structure or ground state is in some doubt; see the notes after the results.", "structure": {"cell": {"a": 7.627, "c": 9.189}, "sites": [["Rb", "3a", 0, 0, 0], ["Cd", "3a", 0, 0, 0.4649], ["N", "9b", 0.1719, 0.3877, 0.3082], ["O", "9b", 0.0032, 0.2339, 0.2833], ["O", "9b", 0.1091, 0.7329, 0.4137]], "relaxed_in": "r²SCAN", "starting_structure": "a measured one from the Crystallography Open Database"}, "values": {"has_imaginary_modes": false, "highest_frequency_cm-1": 1398, "optical_frequencies_at_gamma_cm-1": [66, 66, 73, 91, 91, 96, 119, 119, 136, 136, 137, 144, 161, 172, 172, 232, 232, 255, 398, 403, 403, 859, 859, 860, 1297, 1297, 1312, 1381, 1382, 1382], "highest_longitudinal_frequency_at_gamma_cm-1": 1398, "frequencies_at_zone_boundary_cm-1": {"q = (1/2, 0, 1/2)": [44, 46, 55, 59, 79, 86, 91, 99, 111, 117, 125, 132, 136, 146, 155, 167, 181, 189, 221, 231, 243, 400, 403, 407, 859, 860, 861, 1301, 1303, 1333, 1378, 1382, 1398], "q = (0, 1/2, 1)": [54, 57, 62, 66, 82, 93, 101, 105, 112, 117, 129, 135, 142, 152, 154, 170, 180, 191, 199, 228, 246, 401, 405, 410, 859, 860, 862, 1303, 1316, 1325, 1379, 1385, 1390], "q = (0, 0, 3/2)": [60, 60, 65, 92, 92, 92, 101, 101, 120, 120, 122, 139, 139, 144, 171, 171, 173, 199, 199, 204, 259, 404, 404, 413, 859, 859, 862, 1314, 1314, 1314, 1382, 1382, 1384]}, "dispersion_cm-1": {"(ζ, 0, 0)": {"ζ = 0": [0, 0, 0, 66, 68, 73, 91, 96, 98, 119, 125, 136, 137, 144, 148, 161, 172, 183, 232, 250, 255, 398, 403, 406, 859, 860, 860, 1297, 1312, 1330, 1381, 1382, 1392], "ζ = 3/4*": [57, 60, 65, 76, 86, 91, 95, 96, 109, 114, 126, 135, 141, 150, 159, 171, 181, 190, 204, 212, 258, 401, 404, 409, 859, 860, 862, 1308, 1311, 1324, 1380, 1384, 1389], "ζ = 3/2": [54, 57, 62, 66, 82, 93, 101, 105, 112, 117, 129, 135, 142, 152, 154, 170, 180, 191, 199, 228, 246, 401, 405, 410, 859, 860, 862, 1303, 1316, 1325, 1379, 1385, 1390]}, "(ζ, ζ, 0)": {"ζ = 0": [0, 0, 0, 66, 68, 73, 91, 96, 98, 119, 125, 136, 137, 144, 148, 161, 172, 183, 232, 250, 255, 398, 403, 406, 859, 860, 860, 1297, 1312, 1330, 1381, 1382, 1392], "ζ = 1/3*": [44, 54, 64, 65, 85, 91, 95, 104, 110, 116, 122, 133, 142, 151, 152, 169, 183, 187, 209, 233, 247, 400, 404, 409, 858, 860, 861, 1302, 1315, 1326, 1380, 1384, 1390], "ζ = 1/2": [54, 57, 62, 66, 82, 93, 101, 105, 112, 117, 129, 135, 142, 152, 154, 170, 180, 191, 199, 228, 246, 401, 405, 410, 859, 860, 862, 1303, 1316, 1325, 1379, 1385, 1390]}, "(0, 0, ζ)": {"ζ = 0": [0, 0, 0, 66, 66, 77, 91, 91, 97, 119, 119, 136, 136, 143, 157, 172, 172, 177, 232, 232, 268, 398, 403, 403, 859, 859, 862, 1297, 1297, 1331, 1382, 1382, 1398], "ζ = 3/4*": [52, 54, 70, 75, 79, 84, 90, 95, 106, 113, 114, 139, 139, 147, 155, 175, 176, 191, 201, 213, 264, 401, 404, 405, 858, 860, 863, 1306, 1309, 1326, 1379, 1388, 1391], "ζ = 3/2": [60, 60, 65, 92, 92, 92, 101, 101, 120, 120, 122, 139, 139, 144, 171, 171, 173, 199, 199, 204, 259, 404, 404, 413, 859, 859, 862, 1314, 1314, 1314, 1382, 1382, 1384]}}, "density_of_states": {"bin_width_cm-1": 100, "percent_of_modes": [23, 32, 9, 1, 9, 0, 0, 0, 9, 0, 0, 0, 0, 18]}, "mean_frequency_cm-1": 443, "mean_frequency_by_element_cm-1": {"Rb": 67, "Cd": 114, "N": 713, "O": 426}, "debye_temperature_of_the_mean_frequency_K": 851, "widest_gap_cm-1": 444, "branch_groups": [{"branches": 21, "range_cm-1": [0, 268], "kinetic_energy_percent": {"O": 58, "Rb": 14, "Cd": 14, "N": 14}}, {"branches": 3, "range_cm-1": [398, 413], "kinetic_energy_percent": {"N": 68, "O": 32}}, {"branches": 3, "range_cm-1": [857, 863], "kinetic_energy_percent": {"O": 80, "N": 20}}, {"branches": 3, "range_cm-1": [1297, 1333], "kinetic_energy_percent": {"N": 60, "O": 40}}, {"branches": 3, "range_cm-1": [1378, 1398], "kinetic_energy_percent": {"N": 55, "O": 45}}], "zero_point_energy_meV_per_atom": 82.5, "vibrational_free_energy_meV_per_atom": {"50 K": 82, "100 K": 78, "200 K": 63, "298 K": 39, "600 K": -67, "1000 K": -260}, "vibrational_entropy_J_per_K_mol_atoms": {"50 K": 3.5, "100 K": 10.0, "200 K": 19.8, "298 K": 26.5, "600 K": 40.3, "1000 K": 51.8}, "isochoric_heat_capacity_J_per_K_mol_atoms": {"50 K": 6.5, "100 K": 12.0, "200 K": 16.0, "298 K": 17.9, "600 K": 21.5, "1000 K": 23.4}, "isochoric_specific_heat_at_298_K_J_per_g_K": 0.585, "mean_on_site_force_constant_N_per_m": {"Rb": 26, "Cd": 111, "N": 653, "O": 360}, "rms_displacement_along_one_axis_at_298_K_Å": {"Rb": 0.157, "Cd": 0.113, "N": 0.132, "O": 0.16}, "rms_displacement_along_one_axis_at_0_K_Å": {"Rb": 0.056, "Cd": 0.042, "N": 0.066, "O": 0.078}, "rms_displacement_by_axis_at_298_K_Å": {"Rb": {"c": 0.149, "perpendicular to c": 0.16}, "Cd": {"c": 0.11, "perpendicular to c": 0.115}, "N": {"c": 0.132, "perpendicular to c": 0.132}, "O": {"c": 0.161, "perpendicular to c": 0.159}}}, "ground_state": {"method": "r²SCAN", "program": "dft", "energy_above_hull_meV_per_atom": 98, "magnetic_order": "none"}, "notes_on_the_results": {"notes": ["The zone's boundary is listed only where a wave doubles the cell. The softest mode there has 63% of its kinetic energy on Cd, 23% on O and 10% on N, and moves the atoms mostly perpendicular to c. Cd moves furthest.", "The remaining notes are on the crystal's structure and ground state.", "Learned potentials relaxed some other structures of this formula and put them higher, and DFT didn't calculate them, so one may still be lower."]}, "run_times": {"this_property": ["r²SCAN single point, 23 runs (11 atoms, 128 k-points): 14 to 20 s each on 4 vCPUs (AMD EPYC), summing to 6.7 min.", "r²SCAN single point, 77 runs (22 atoms): from 8 s to 14 s (both of those: 64 k-points) on 16 vCPUs (AMD EPYC), summing to 15 min.", "r²SCAN DFPT permittivity and Born charges with their ground state (11 atoms, 108 k-points, further k-points of its own for the field's response): 9 s on 16 vCPUs (AMD EPYC).", "phonopy, phonon spectrum and thermal properties from given force constants (11 atoms): 3 s on 4 vCPUs (AMD EPYC).", "phonopy, phonon density of states from given force constants (11 atoms): 2 s on 4 vCPUs (AMD EPYC).", "phonopy, phonon dispersion from given force constants (11 atoms): 1 s on 4 vCPUs (AMD EPYC).", "Together these used 4.5 vCPU-hours."]}}